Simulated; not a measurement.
{"formula": "Tl3AgU2Se6", "space_group": "C2/m", "property": "magnetic ground state among collinear orders", "method": {"name": "r²SCAN+rVV10", "program": "dft", "known_error": "On compounds of Ce, Yb and the actinides in our tests, it told rightly whether a magnet has a net moment or is an antiferromagnet in 29 of 41, and gave moments to 30 of 43 that have no magnetic order. Its competing phases and elements may have used any of our builds. Put on one zero, their energies agreed within 0.13 meV per atom in nine of ten, but about one magnetic run in fifty ended in another state."}, "notes": ["The moments are spins alone, and a site's is that within a sphere whose radius is about 0.4 of its atom's shortest bond.", "A label such as Se1 counts that element's sites, in the structure's order.", "The values with spin–orbit coupling rest on a further run, with no atom moved and the spins started along c. All the others leave it out. A small change in an actinide's spin doesn't show that the coupling matters little.", "The polarisation is averaged over about 0.1 eV.", "A partly filled 5f shell has several states in r²SCAN, and a calculation can end in one that is up to 0.1 eV per atom above the lowest, with another gap and another ranking of the magnetic orders.", "The moments on uranium are the spins alone, without the orbital moment, which opposes the spin and is usually as large or larger. The real moments on uranium, and their order, may be quite different, or they may vanish.", "r²SCAN+rVV10 can give a metal moments that are too large, or that the real one lacks, and can choose the wrong order."], "caution": "Some of these results are doubtful; see the notes after them.", "values": {"magnetic_order": "ferromagnetic", "kind_of_order_is_decided_in_this_method": false, "net_moment_μB_per_formula_unit": 4.0, "magnetisation_T": 0.14, "site_moments_μB": {"U": 2.03, "Se1": -0.08, "Se2": -0.08}, "spin_polarisation_at_fermi_level_percent": 100, "whole_band_gap_of_the_insulating_spin_eV": 1.9, "with_spin_orbit": {"sizes_of_spin_moments_μB": {"U": 1.87}, "net_spin_moment_μB_per_formula_unit": 3.78}, "without_it_on_the_same_k_points": {"sizes_of_spin_moments_μB": {"U": 1.97}, "net_spin_moment_μB_per_formula_unit": 4.0}, "list_of_orders": [{"order": "spins opposed in half of the U–U pairs at 4.11 Å, none at 4.13 Å and none at 8.07 Å", "energy_meV_per_magnetic_atom": -50}, {"order": "spins opposed in half of the U–U pairs at 4.11 Å, none at 4.13 Å and all at 8.07 Å", "energy_meV_per_magnetic_atom": -50}, {"order": "spins opposed in none of the U–U pairs at 4.11 Å, all at 4.13 Å and none at 8.07 Å", "energy_meV_per_magnetic_atom": -42}, {"order": "spins opposed in none of the U–U pairs at 4.11 Å, all at 4.13 Å and all at 8.07 Å", "energy_meV_per_magnetic_atom": -42}, {"order": "parallel spins", "energy_meV_per_magnetic_atom": 0}, {"order": "spins opposed in all of the U–U pairs at 4.11 Å, all at 4.13 Å and none at 8.07 Å", "energy_meV_per_magnetic_atom": 18.7}]}, "structure": {"cell": {"a": 7.12, "b": 12.355, "c": 8.067, "beta": 106.73}, "sites": [["Tl", "2a", 0, 0, 0], ["Tl", "4g", 0, 0.3399, 0], ["Ag", "2d", 0, 0.5, 0.5], ["U", "4h", 0, 0.1672, 0.5], ["Se", "4i", 0.2233, 0, 0.7016], ["Se", "8j", 0.2447, 0.3248, 0.7124]], "relaxed_in": "r²SCAN+rVV10", "starting_structure": "a calculated one from the Alexandria database"}, "ground_state": {"method": "r²SCAN+rVV10", "program": "dft", "energy_above_hull_meV_per_atom": 26}, "notes_on_the_results": {"notes": ["By their coarse meshes of k-points, the list's energies can be several meV off.", "The magnetic order is undecided, since the states that were compared may fill their orbitals differently. The values are for the one that ends lowest.", "This is the lowest state found from 13 collinear starts. The list's distances and energies, per U, are from rougher runs with fewer k-points, on the structure relaxed from parallel spins. With the two compared states relaxed and with the full k-points, the best other state lies 17.4 meV per U higher. The gap depends on the magnetic order: on the k-points of the final runs in r²SCAN+rVV10, an order with opposed spins at +17.4 meV per U has a gap of about 0.4 eV, where the given order has none. The list leaves out further states, from −0.6 up.", "The rougher runs and the final ones disagree by far more than their k-points explain, so they probably reached different fillings of the orbitals. So the differences from parallel spins in the list aren't couplings of the spins, and the order is in doubt.", "It is a half-metal, with its gap in the minority spin. r²SCAN puts the filled 5f levels of uranium too high and the empty ones too low, which can close a gap, and then makes its magnetic order and spin polarisation unreliable.", "The ground state's bands, in r²SCAN+rVV10, touch or overlap only slightly, and that functional can close a real gap.", "Spin–orbit coupling takes the ground state's density of states at the Fermi level from 0.17 to 0.32 per eV per atom."]}}